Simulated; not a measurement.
{"formula": "Ta2Pt3Se8", "space_group": "Pbam", "property": "point defect", "of": {"defect": "Ta on Pt's site", "site": ["Pt", "2a", 0, 0, 0]}, "method": {"name": "HSE06 supercell at one k-point, with the atoms held where r²SCAN left them after a search in PBEsol, and corrected for its size", "program": "VASP 6.6.1, with our DFT code for the band gap and the permittivities, our DFT code for the step to the valence-band top, and pydefect 0.10.1 for the correction", "known_error": "This sort of defect wasn't checked systematically, but donors' levels deeper than 0.1 eV were 0.3 eV from measured ones on average, and anion vacancies' 0.5 eV. Any check of this hybrid's levels against measurement, here or in the notes, used r²SCAN's step from the supercell's highest filled level to the valence-band top. None was repeated with the hybrid's own step, which is used here. That step is calculated in our DFT code, and is taken to be the same in VASP."}, "notes": ["Where Ta has a partly filled d or f shell, its levels are less sure, since its structures and spins come from semilocal functionals, and a hybrid too can misplace such a shell.", "Each charge's spin was chosen at a k-point that splits degenerate levels, and in PBEsol unless another came close there, so a higher one may be the true one. Only the nearest neighbours are listed, so longer bonds may be left out."], "caution": "Some of these results are doubtful; see the notes after them.", "values": {"host_band_gap_eV": 1.17, "stable_charges": [2, 1, 0], "transition_levels": [{"charges": "+2/+1", "above_valence_band_eV": 0.54, "below_conduction_band_eV": 0.63}, {"charges": "+1/0", "above_valence_band_eV": null, "below_conduction_band_eV": null}]}, "structure": {"cell": {"a": 11.07, "b": 15.297, "c": 3.587}, "sites": [["Pt", "2a", 0, 0, 0], ["Pt", "4g", 0.1441, 0.2778, 0], ["Ta", "4h", 0.2006, 0.8749, 0.5], ["Se", "4g", 0.0308, 0.8418, 0], ["Se", "4g", 0.2216, 0.9996, 0], ["Se", "4h", 0.0667, 0.3747, 0.5], ["Se", "4h", 0.2347, 0.7085, 0.5]], "relaxed_in": "r²SCAN", "starting_structure": "a calculated one from the Materials Project"}, "ground_state": {"method": "r²SCAN", "program": "our DFT code", "energy_above_hull_meV_per_atom": 0, "magnetic_order": "none"}, "notes_on_the_results": {"notes": ["Charges from +3 to −1 were calculated, in a supercell of 78 atoms whose images lie 10.8 Å apart. There, at one mean-value k-point, away from Γ, VASP relaxed 15 defect structures with PBEsol, and then, with r²SCAN, the best at each charge that the defect held. A relaxation stops, often at its first step in the second functional, once it is predicted to gain under 4 meV more in the first or 8 meV in the second, and that gain is counted. One that runs out of steps may have up to 50 meV left. The size correction (after Kumagai and Oba) uses a static permittivity of 11.7 to 18.6 by axis. Of two sites it is on the one that is lowest at a charge of +3, by 0.63 eV in PBEsol. Its other charges were started only there, and on another site its levels may differ.", "VASP then ran HSE06 on five of the defect's structures and on the perfect cell, with the atoms held. Those are the states that were stable in r²SCAN or might become so, with any other spin that lay lowest in PBEsol but that neither of the two could hold, and the hybrid hasn't tested any other charge. The valence-band top is the perfect cell's highest level, moved by HSE06's own step from its k-point to the true top, and the gap of 1.2 eV is HSE06's by our DFT code. These values leave out spin–orbit coupling, which narrows the ground state's gap by 0.05 eV. The step from the perfect cell's highest filled level to the valence-band top is 0.12 eV, by two HSE06 runs in our DFT code on r²SCAN's structures: the perfect supercell at its one k-point, and the crystal's own cell on a k-mesh. Having only one k-point shifts that level, usually downwards through the exact exchange, and counting the step from it cancels that error.", "A carrier is widely spread in the hybrid. In so small a cell its exchange with itself and the size correction then make its level too deep, so that isn't settled.", "As the Fermi level rises through the gap, the defect's charge goes from +2 to +1, then 0. (+2/+1) lies 0.54 eV above the valence-band top and 0.63 eV below the conduction-band bottom. (+1/0) isn't settled, and came out 1.12 eV above the valence-band top and 0.04 eV below the conduction-band bottom. No negative state was found to be stable in the gap (though the crossing (0/−1) lies only 0.24 eV inside the conduction band).", "Counting from the valence-band top, the study from r²SCAN's energies, in the same gap, has (+3/+2) at 0.11 eV; (+2/+1) at 0.56 eV; (+1/0) shallow, about 0.042 eV from the conduction-band bottom by a hydrogen-like model.", "At a charge of +2, with one unpaired electron and 54% of the atoms' spin on one Ta, it has 1 Pt at 2.49 Å, 4 Se at 2.55 Å and 2 Ta at 3.19 Å, where Pt had 4 Se at 2.45 Å, and lies 0.7 Å off the site. At a charge of +1, it has 1 Pt at 2.50 Å, 4 Se at 2.55 Å and 2 Ta at 3.13 Å, where Pt had 4 Se at 2.45 Å, and lies 0.8 Å off the site. At a charge of 0, with one unpaired electron and 78% of the atoms' spin on seven Ta, it has 1 Pt at 2.52 Å, 4 Se at 2.55 Å and 2 Ta at 3.14 Å, where Pt had 4 Se at 2.45 Å, and lies 0.7 Å off the site.", "At a charge of 0 a carrier has a wide orbital, which in so small a cell gains up to 0.07 eV too much by exchange with itself, so it may be bound that much less.", "The remaining notes are on the crystal's structure and ground state.", "At its size, the gap in r²SCAN is typically 20 to 40% too narrow, by our tests, and can be under half the real one."]}, "run_times": {"this_property": ["Our DFT code, r²SCAN single point (26 atoms, 20 k-points): 24 s on 4 vCPUs (AMD EPYC).", "Our DFT code, HSE06 single point with band energies (26 atoms, 24 k-points, bands at 2 k-points): 5.2 min on 32 vCPUs (AMD EPYC).", "Our DFT code, HSE06 single point (26 atoms, 24 k-points): 4.2 min on 32 vCPUs (AMD EPYC).", "Our DFT code, r²SCAN single point with band energies (26 atoms, 32 k-points, bands at 4 k-points): 42 s on 4 vCPUs (AMD EPYC).", "Our DFT code, r²SCAN DFPT Γ-point phonons, permittivity and Born charges with their ground state (26 atoms, 40 k-points, further k-points of its own for the field's response): 15 s on one H100 GPU.", "pydefect, finite-size charge corrections, 22 runs: 2 to 4 s each on 4 vCPUs, summing to 53 s.", "Our DFT code, HSE06 single point of the perfect supercell for the step to the valence-band top (78 atoms, 1 k-point): 1.7 min on 16 vCPUs (Intel Xeon).", "Our DFT code, HSE06 single point with band edges for the step to the valence-band top (26 atoms, 42 k-points): 2.8 min on 16 vCPUs (Intel Xeon).", "Its runs, timed or not, include those on the perfect crystal, and the semilocal search for the defect's structures."]}}